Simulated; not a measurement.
{"formula": "La2MgNi2", "space_group": "P4/mbm", "property": "surface energy and work function", "of": {"face": "(1 0 0)", "termination": "half a plane of Mg, with Ni at 0.91 Å beneath it as cut"}, "method": {"name": "r²SCAN on a slab", "program": "dft"}, "notes": ["The cut leaves half of one plane on each side, and a face that ends in a whole plane can have very different values.", "The slab is bare and stoichiometric. A learned potential (PET-OMat) chose its cut and starting positions, from which r²SCAN relaxed it."], "caution": "Some of these results are doubtful; see the notes after them.", "values": {"surface_energy_J_per_m2": null, "work_function_eV": null}, "structure": {"cell": {"a": 7.632, "c": 3.89}, "sites": [["La", "4g", 0.1732, 0.6732, 0], ["Mg", "2b", 0, 0, 0.5], ["Ni", "4h", 0.3809, 0.8809, 0.5]], "relaxed_in": "r²SCAN", "starting_structure": "a calculated one from the Materials Project", "slab": {"atoms": 40, "thickness_A": 15.3, "surface_cell": {"a": 3.89, "b": 15.26, "gamma": 90.0}}}, "ground_state": {"method": "r²SCAN", "program": "dft", "energy_above_hull_meV_per_atom": 0, "magnetic_order": "none"}, "notes_on_the_results": {"notes": ["More than 3.5 Å below the face, neighbouring atoms move 0.5 Å against each other as the slab relaxes, so it may no longer be a piece of this crystal. So its figures are unreliable, and none is given as a value.", "The cut breaks 13.5 La–Mg (3.43 Å), 13.5 La–Ni (2.99 Å), 10.1 La–La (3.74 to 3.99 Å), 6.7 Mg–Ni (3.05 Å) and 3.4 Ni–Ni (2.57 Å) bonds per nm², for the two new faces together.", "The remaining notes are on the crystal's structure and ground state.", "Learned potentials relaxed some other structures of this formula and put them higher, and DFT didn't calculate them, so one may still be lower."], "on_the_method": {"known_error": "None applies, since it gives no value."}}, "run_times": {"this_property": ["The learned potential PET-OMat, first guess at the structure, which DFT may not use (10 atoms): 8 s on 4 vCPUs (Intel Xeon).", "The learned potential PET-OMat, screening and relaxations of candidate slabs, 3 runs (at most 112 atoms): from 54 s (1 face) to 4.0 min (11 faces) on 16 vCPUs, summing to 5.8 min.", "r²SCAN relaxation in a fixed cell, 5 runs (cell with vacuum): from 47 s (20 atoms, 50 k-points, 4 steps) to 2.6 min (40 atoms, 30 k-points, 8 steps) on 16 vCPUs (AMD EPYC), summing to 7.4 min.", "r²SCAN single point, 9 runs: from 21 s (10 atoms, 1,008 k-points) to 84 s (40 atoms, 56 k-points, cell with vacuum) on 16 vCPUs (AMD EPYC), summing to 7.8 min.", "Together these used 5.6 vCPU-hours.", "These runs were for 5 cuts of its faces together."]}}